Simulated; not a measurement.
{"formula": "Cu2BeSiS4", "space_group": "I-42m", "property": "point defect", "of": {"defect": "Be vacancy"}, "method": {"name": "r²SCAN supercell at one k-point, searched from several starting structures in PBEsol, corrected for its size, and set against HSE06's band edges", "program": "VASP 6.6.1, with our DFT code for the band edges and the permittivity, and pydefect 0.10.1 for the correction"}, "notes": ["Charges from +2 to −2 were calculated, in a supercell of 48 atoms whose images lie 9.5 Å apart. There, at one mean-value k-point, away from Γ, VASP relaxed 21 defect structures with PBEsol, and then, with r²SCAN, the best at each charge that the defect held. A relaxation stops, often at its first step in the second functional, once it is predicted to gain under 4 meV more in the first or 8 meV in the second, and that gain is counted. One that runs out of steps may have up to 50 meV left. The size correction (after Kumagai and Oba) uses a static permittivity of 8.3 to 8.8 by axis.", "At a charge of 0 or above, the vacancy's holes can bond the anions around it in many ways. So further starting structures brought those anions together, or moved one towards the empty site. The most promising new structures, if any, were also relaxed in r²SCAN, and count where it finds them clearly lower. A still lower one isn't ruled out.", "The remaining notes are on the crystal's structure and ground state.", "r²SCAN puts Cu's and Ag's filled d levels too high, so such a compound's gap is typically 0.6 to 1.1 eV too narrow, and can close."], "caution": "Some of these results are doubtful; see the notes after them.", "structure": {"cell": {"a": 5.005, "c": 10.596}, "sites": [["Cu", "4d", 0, 0.5, 0.25], ["Be", "2a", 0, 0, 0], ["Si", "2b", 0, 0, 0.5], ["S", "8i", 0.2493, 0.2493, 0.1158]], "relaxed_in": "r²SCAN", "starting_structure": "a calculated one, made by putting other elements into a structure from the Materials Project or the Crystallography Open Database and relaxing it with the learned potential PET-OMat"}, "values": {"host_band_gap_eV": 2.71, "stable_charges": [0, -1, -2], "further_charges_may_be_stable": true, "transition_levels": [{"charges": "0/-1", "above_valence_band_eV": null, "below_conduction_band_eV": null}, {"charges": "-1/-2", "above_valence_band_eV": null, "below_conduction_band_eV": null}], "formation_energy_with_fermi_level_at_valence_band_top_eV": {"0": null, "-1": null, "-2": 2.82}, "formation_energy_with_fermi_level_in_mid_gap_eV": 0.11, "growth_for_these_energies": {"favours_the_defect": "most", "chemical_potentials_from_elements_at_0_K_eV": {"Be": -1.45}, "in_equilibrium_with": ["the phases into which the crystal would decompose, in its place", "solid BeS from the Materials Project", "solid Cu₄Si from our own calculations", "solid SiS₂ from the Materials Project", "solid Cu₅Si₂S₇ (structure by analogy)"]}, "unpaired_electrons": {"-1": 1, "-2": 0}}, "ground_state": {"method": "r²SCAN", "program": "our DFT code", "energy_above_hull_meV_per_atom": 35, "magnetic_order": "none"}, "notes_on_the_results": {"notes": ["Aligned by the mean electrostatic potential, HSE06's valence-band top lies 0.72 eV below r²SCAN's, and its conduction-band bottom 0.12 eV above r²SCAN's, whose gap is 1.88 eV with the supercell's settings. Unless it is said below, a deep level stays put while those edges move, so its depth changes by that edge's shift.", "The level (0/−1) isn't given: a further hole may well be held like the one before it, but this method can't show how deeply. It isn't known whether the defect can turn positive. It isn't clear whether one of its orbitals shifts with a band edge from r²SCAN to HSE06, which leaves its level (−1/−2) unsettled.", "At a charge of −2, its 4 nearest S (at first 2.15 Å away) move about 0.05 Å outwards. At a charge of −1, with one unpaired electron, its 4 nearest S (at first 2.15 Å away) move about 0.05 Å outwards.", "These energies put the crystal 20 meV per atom above its competing phases of other formulas, which is within the functional's error, so it is taken as level with them, which narrows the chemical potentials' range or fixes them.", "At a charge of −1 the defect can capture an electron from the conduction-band bottom, which frees 1.56 eV. Its luminescence isn't settled, since its level (−1/−2) turns on whether one of its orbitals moves with a band edge, which is in doubt, so these numbers are only for information. The atoms then move, by 0.7 amu^½ Å in mass-weighted distance, and give 0.09 eV to phonons, so the emission peaks at 1.46 eV. Of that relaxation, 0.07 eV is the correction for the cell's size, mostly for the ions' polarisation beyond it. The motion and its forces are only those within the cell. They relax too little within the cell for the phonons' energy to be told from noise, but by a classical estimate the band is 0.17 eV wide at half its height at 300 K. As it came, that energy is 48 meV, for a Huang–Rhys factor of 2.0, which is only for information. The two states' parabolas cross 5.6 eV up, which is the classical barrier to capture without light. Any error in HSE06's gap passes into these energies.", "These further numbers aren't settled. By r²SCAN's own states, at +2, 0, −1 and −2, (0/−1) lies 0.74 eV inside the valence band. A carrier in a wide orbital is counted from its band edge there, and moves with it from r²SCAN to HSE06. The energy of a hole in a wide orbital depends on the cell. At its one k-point, the perfect crystal's highest filled level lies 0.27 eV below the valence-band top. At a charge of −1 the search for a trapped hole found one that is bound by 0.83 eV, but only 20% of it lies on its leading atom. The distortion that traps the hole costs 0.15 eV, so that its light would peak at 1.74 eV.", "With the Fermi level at the conduction-band bottom, Cu on Be's site and a distant vacancy of Cu together cost 0.8 eV less, so there this vacancy may turn into such a pair.", "These numbers aren't settled, and are only for information. With the Fermi level at the valence-band top, the formation energy came out at 1.52 eV or less at a charge of 0 and 1.67 eV at −1. A bound isn't a run's energy, but that of the next charge with a weakly bound carrier added. Counted from the valence-band top, the runs put the level (−1/−2) at 1.15 eV.", "With the Fermi level at the valence-band top, the formation energy is 3.81 eV at a charge of +2. By these runs that charge is never stable, and in a larger cell the defect may not keep it.", "With the Fermi level less than 1.30 eV below the conduction-band bottom its energy is below zero, so it would form until it had pushed the Fermi level back.", "HSE06 often makes so wide a gap too narrow, by a few tenths of an eV or, in the widest, by over 2 eV, so levels may lie further from one edge or both than is given, and one just inside the true gap may be missed. The edges' error also passes into the formation energies of charged states, and of those with a shallow or localised carrier.", "The remaining notes are on the crystal's structure and ground state.", "The crystal lies 35 meV per atom above another structure of this formula, one from our own calculations in space group I-4."], "on_the_method": {"known_error": "This sort of defect wasn't checked systematically, but donors' levels deeper than 0.1 eV were 0.4 eV from measured ones on average, and anion vacancies' 0.6 eV; formation energies were 0.5 eV off for Schottky and Frenkel pairs, nearly all in halides, and a like calculation of neutral oxygen vacancies was 0.8 eV off."}}, "run_times": {"this_property": ["Our DFT code, r²SCAN single point (8 atoms, 75 k-points): 7 s on 4 vCPUs (AMD EPYC).", "Our DFT code, HSE06 single point with band energies (8 atoms, 75 k-points, bands at 4 k-points): 46 s on 16 vCPUs (AMD EPYC).", "Our DFT code, r²SCAN single point with band energies (8 atoms, 147 k-points, bands at 4 k-points): 11 s on 4 vCPUs (AMD EPYC).", "Our DFT code, r²SCAN DFPT Γ-point phonons, permittivity and Born charges with their ground state (8 atoms, 128 k-points, further k-points of its own for the field's response): 20 s on 16 vCPUs (AMD EPYC).", "pydefect, finite-size charge corrections, 23 runs: 2 to 3 s each on 4 vCPUs, summing to 50 s.", "Its runs, timed or not, include those on the perfect crystal, and any on an element, but not those behind its hull of competing phases."]}}